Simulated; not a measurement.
{"formula": "W2MoSe6", "space_group": "P-6m2", "property": "point defect", "of": {"defect": "W on Mo's site"}, "method": {"name": "HSE06 supercell at one k-point, with the atoms held where r²SCAN+rVV10 left them after a search in PBEsol, and corrected for its size", "program": "VASP 6.6.1, with our DFT code for the band gap and the permittivities, and pydefect 0.10.1 for the correction"}, "notes": ["Charges from +2 to −2 were calculated, in a supercell of 81 atoms whose images lie 9.9 Å apart. There, at one mean-value k-point, away from Γ, VASP relaxed 14 defect structures with PBEsol, and then, with r²SCAN+rVV10, the best at each charge that the defect held. A relaxation stops, often at its first step in the second functional, once it is predicted to gain under 4 meV more in the first or 8 meV in the second, and that gain is counted. One that runs out of steps may have up to 50 meV left. The size correction (after Kumagai and Oba) uses a static permittivity of 5.6 to 14.7 by axis.", "VASP then ran HSE06 on one of the defect's structures and on the perfect cell, with the atoms held. Those are the states that were stable in r²SCAN or might become so, with any other spin that lay lowest in PBEsol but that neither of the two could hold, and the hybrid hasn't tested any other charge. The valence-band top is the perfect cell's highest level, moved by r²SCAN's step from its k-point to the true top, and the gap of 1.5 eV is HSE06's by our DFT code. These values leave out spin–orbit coupling, which narrows the ground state's gap by 0.08 eV.", "Where W has a partly filled d or f shell, its levels are less sure, since its structures and spins come from semilocal functionals, and a hybrid too can misplace such a shell.", "Each charge's spin was chosen at a k-point that splits degenerate levels, and in PBEsol unless another came close there, so a higher one may be the true one. An electron that might trap itself beside it wasn't sought. Only the nearest neighbours are listed, so longer bonds may be left out.", "The remaining notes are on the crystal's structure and ground state.", "The gap in r²SCAN+rVV10 is typically 20 to 30% too narrow, by our tests."], "structure": {"cell": {"a": 3.301, "c": 20.302}, "sites": [["W", "2g", 0, 0, 0.3232], ["Mo", "1c", "1/3", "2/3", 0], ["Se", "2g", 0, 0, 0.0817], ["Se", "2h", "1/3", "2/3", 0.2412], ["Se", "2h", "1/3", "2/3", 0.4052]], "relaxed_in": "r²SCAN+rVV10", "starting_structure": "a calculated one from the Alexandria database"}, "values": {"host_band_gap_eV": 1.53, "stable_charges": [0], "transition_levels": []}, "ground_state": {"method": "r²SCAN+rVV10", "program": "our DFT code", "energy_above_hull_meV_per_atom": 11, "magnetic_order": "none"}, "notes_on_the_results": {"notes": ["The defect is neutral at every Fermi level, with no level found in the gap. No positive state was found to be stable in the gap. No negative state was found to be stable in the gap.", "Counting from the valence-band top, the study from r²SCAN+rVV10's energies, in the same gap, has no level in the gap.", "At a charge of 0, it has 6 Se at 2.53 Å, where Mo had 6 Se at 2.53 Å.", "The remaining notes are on the crystal's structure and ground state.", "The crystal lies 11 meV per atom above another structure of this formula, one from our own calculations in space group Cmcm."], "on_the_method": {"known_error": "This sort of defect wasn't checked systematically, but donors' levels deeper than 0.1 eV were 0.3 eV from measured ones on average, and anion vacancies' 0.5 eV."}}, "run_times": {"this_property": ["Our DFT code, r²SCAN single point, 2 runs (9 atoms): 13 s (98 k-points) and 17 s (242 k-points) on 4 vCPUs (AMD EPYC).", "Our DFT code, r²SCAN single point with band energies, 2 runs (9 atoms, 98 k-points): 18 s (bands at 23 k-points) and 23 s (bands at 47 k-points) on 4 vCPUs (AMD EPYC).", "Our DFT code, HSE06 single point with band energies (9 atoms, 128 k-points, bands at 3 k-points): 95 s on 16 vCPUs (Intel Xeon).", "Our DFT code, r²SCAN single point with band energies (9 atoms, 162 k-points, bands at 4 k-points): 18 s on 4 vCPUs (Intel Xeon).", "Our DFT code, r²SCAN DFPT Γ-point phonons, permittivity and Born charges with their ground state (9 atoms, 200 k-points, further k-points of its own for the field's response): 99 s on 16 vCPUs (Intel Xeon).", "pydefect, finite-size charge corrections, 11 runs: 2 to 3 s each on 4 vCPUs (Intel Xeon), summing to 24 s.", "Its runs, timed or not, include those on the perfect crystal, and the semilocal search for the defect's structures."]}}